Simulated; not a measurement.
{"formula": "CeIr5", "space_group": "P6/mmm", "property": "Mössbauer parameters", "of": {"nucleus": "193Ir"}, "method": {"name": "r²SCAN", "program": "dft", "known_error": "These runs use the DFT code's usual PAW data, as the ground state did."}, "notes": ["The hyperfine field rests on the calculated magnetic order, leaves out its orbital and dipolar parts, which can be as large, and isn't given as a value. It has hardly been tested at this nucleus, and may be several times off.", "Spin–orbit coupling is left out, which can move the gradients at and beside Ce and Ir. In our tests it moved some heavy elements' by next to nothing, and Bi's in Bi₂Se₃ by over half.", "The gradients are those of the magnetic state, whose order, uneven filling of the orbitals or slight distortion can give a site a gradient or an asymmetry that the structure's symmetry forbids.", "Where the asymmetry is near 1, the signs and Vzz's axis say little.", "The remaining notes are on the crystal's structure and ground state.", "r²SCAN leaves the 4f electron of trivalent Ce at the Fermi level, which can make an insulator a metal. A partly filled 4f shell has several states in r²SCAN, and a calculation can end in one that is up to 0.1 eV per atom above the lowest."], "caution": "The crystal's structure or ground state is in some doubt; see the notes after the results.", "structure": {"cell": {"a": 5.264, "c": 4.335}, "sites": [["Ce", "1a", 0, 0, 0], ["Ir", "2c", "1/3", "2/3", 0], ["Ir", "3g", 0.5, 0, 0.5]], "relaxed_in": "r²SCAN", "starting_structure": "a measured one from the Crystallography Open Database"}, "values": {"sites": {"Ir1": {"isomer_shift_mm_per_s": 0.76, "quadrupole_splitting_mm_per_s": -2.98, "Vzz_1e21_V_per_m2": -19.3, "asymmetry": 0, "Vzz_axis": "along c", "contact_hyperfine_field_T": null}, "Ir2": {"isomer_shift_mm_per_s": 1.03, "quadrupole_splitting_mm_per_s": -2.63, "Vzz_1e21_V_per_m2": -14.9, "asymmetry": 0.95, "Vzz_axis": "at right angles to c", "contact_hyperfine_field_T": null}}, "mean_isomer_shift_mm_per_s": 0.92}, "ground_state": {"method": "r²SCAN", "program": "dft", "energy_above_hull_meV_per_atom": 59, "magnetic_order": "ferromagnetic", "kind_of_order_is_decided_in_this_method": false}, "notes_on_the_results": {"notes": ["The parameters are for atoms at rest. Velocities are for the γ ray of 73 keV. The splitting has the sign of eQVzz, for the ground level's tabulated quadrupole moment Q of +751 mb (Stone, IAEA, INDC(NDS)-0833, 2021). A site's number counts its element's sites in the structure's order.", "At Ir1 the calculation gives a contact hyperfine field of +19.7 T, counted as positive along the crystal's net spin moment.", "At Ir2 the calculation gives a contact hyperfine field of −1.0 T, counted as positive along the crystal's net spin moment.", "By Löwdin's projections in the DFT code, Ir1's d orbitals hold 7.91 electrons, and dxy + dx²−y² − (dxz + dyz)/2 − dz² is +0.26, with z along the axis of Vzz; Ir2's d orbitals hold 7.87 electrons, and dxy + dx²−y² − (dxz + dyz)/2 − dz² is +0.21, with z along the axis of Vzz. These counts move charge from anions to cations, so they compare only between sites with like neighbours, and to about 0.03 electron. A positive imbalance makes Vzz more positive, but uneven p orbitals, which aren't counted, often outweigh it.", "The isomer shift is against Ir metal, from the density at the nucleus by a straight line that is fitted to the measured shifts of 7 sites. So few sites make the known error itself unsure, and five of them are complex ions, which we calculated in salts of our own choice.", "The remaining notes are on the crystal's structure and ground state.", "The magnetic order is undecided, since the lowest states are too close to rank with confidence. DFT often gives a metal weak moments that the real one lacks, so this one's may not be real."]}, "run_times": {"this_property": ["r²SCAN single point with electric field gradients (6 atoms, 4,864 k-points, spin-polarised): 3.3 min on 4 vCPUs (Intel Xeon).", "r²SCAN single point with electric field gradients on a coarser k-mesh as a check (6 atoms, 2,160 k-points, spin-polarised): 2.5 min on 4 vCPUs (Intel Xeon).", "r²SCAN single point (6 atoms, 1,200 k-points, spin-polarised): 94 s on 4 vCPUs (AMD EPYC).", "Together these used 30 vCPU-minutes."]}}